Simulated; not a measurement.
{"formula": "K3Na2LiI6", "space_group": "C2/m", "property": "relaxed structure and formation energy", "method": {"name": "r²SCAN+rVV10", "program": "our DFT code"}, "notes": ["A learned potential took the relaxation's first steps, and DFT finished it. No distortion of lower symmetry was looked for, except any that an order of spins or orbitals brings, so the crystal may be unstable against one.", "The values with spin–orbit coupling rest on a further run, with no atom moved. All the others leave it out. In our tests on six compounds, our DFT code and VASP differed by 0.01 eV per atom on average in the coupling's effect on the formation energy.", "The hull is built from a list of measured and predicted phases of these elements, in the same method. Most of those were relaxed by a learned potential and then loosely by DFT, which in a few left the potential's cell as it was.", "A label such as K1 counts that element's sites, in the structure's order.", "The formation energy is relative to bcc K, bcc Na, bcc Li and solid I₂.", "Our list of phases has no other structure of this formula, so none was compared.", "The gap of a halide in r²SCAN+rVV10 is typically 25 to 35% too narrow, by our tests.", "With spin–orbit coupling a gap in r²SCAN+rVV10 is usually too narrow, so it needn't be nearer the real one than the gap without."], "values": {"formation_energy_eV_per_atom": -1.546, "energy_above_hull_meV_per_atom": 19, "cohesive_energy_eV_per_atom": 2.83, "band_gap_eV": 4.48, "gap_is_direct": true, "least_direct_gap_eV": 4.48, "density_g_per_cm3": 3.53, "volume_Å3_per_atom": 36.49, "magnetic_order": "none", "formation_energy_with_spin_orbit_eV_per_atom": -1.531, "band_gap_with_spin_orbit_eV": 4.16, "least_direct_gap_with_spin_orbit_eV": 4.16, "dimensions_of_bonding": 3, "is_polar": false, "nearest_neighbours_Å": {"Li–I": 3.12, "Na–I": 3.22, "K–I": 3.43}, "neighbours": {"K1": "6 I (4 at 3.43 and 2 at 3.51 Å) [KI₆ octahedron, angles 82 to 98°]", "K2": "6 I (2 at 3.43, 2 at 3.45 and 2 at 3.49 Å) [KI₆ octahedron, angles 82 to 97°]", "Na": "6 I (4 at 3.22 and 2 at 3.23 Å) [NaI₆ octahedron, angles 83 to 94°]", "Li": "6 I (4 at 3.12 and 2 at 3.13 Å) [LiI₆ octahedron]", "I1": "1 Li at 3.13 Å, 2 Na at 3.22 Å and 3 K (2 at 3.45 and 1 at 3.51 Å)", "I2": "1 Li at 3.12 Å, 2 Na at 3.22 and 3.23 Å and 3 K (2 at 3.43 and 1 at 3.49 Å)"}, "lowest_mixture_of_other_formulas": [{"formula": "K2LiI3", "space_group": "Pnma", "share_of_atoms": 0.5, "formation_energy_eV_per_atom": -1.585, "structure_is_from": "Alexandria"}, {"formula": "NaI", "space_group": "Fm-3m", "share_of_atoms": 0.333, "formation_energy_eV_per_atom": -1.472, "structure_is_from": "the Materials Project"}, {"formula": "KI", "space_group": "Fm-3m", "share_of_atoms": 0.167, "formation_energy_eV_per_atom": -1.693, "structure_is_from": "the Materials Project"}], "energy_above_that_mixture_meV_per_atom": 19}, "structure": {"cell": {"a": 8.061, "b": 13.951, "c": 8.239, "beta": 109.05}, "sites": [["K", "2a", 0, 0, 0], ["K", "4g", 0, 0.3298, 0], ["Na", "4h", 0, 0.1656, 0.5], ["Li", "2d", 0, 0.5, 0.5], ["I", "4i", 0.2505, 0, 0.7224], ["I", "8j", 0.2348, 0.3382, 0.7194]], "relaxed_in": "r²SCAN+rVV10", "before_relaxation": {"source": "a calculated one from the Alexandria database", "space_group": "C2/m", "cell": {"a": 8.208, "b": 14.22, "c": 8.404, "beta": 109.04}, "sites": [["K", "2a", 0, 0, 0], ["K", "4g", 0, 0.3301, 0], ["Na", "4h", 0, 0.1657, 0.5], ["Li", "2d", 0, 0.5, 0.5], ["I", "4i", 0.2519, 0, 0.7203], ["I", "8j", 0.2339, 0.3389, 0.7189]]}}, "notes_on_the_results": {"notes": ["Through its 6 I, Na shares edges with 3 Na and 3 Li. Through its 6 I, Li shares edges with 6 Na. That count leaves out K.", "No moments survive from a start with parallel spins.", "The band gap is direct, at Γ."], "on_the_method": {"known_error": "On compounds with a large volume per atom in our tests, it missed measured formation enthalpies by 0.06 eV per atom and volumes by 1.7% on average. Its competing phases and elements may have used any of our builds. Put on one zero, their energies agreed within 0.13 meV per atom in nine of ten, but about one magnetic run in fifty ended in another state."}}, "run_times": {"relaxation_and_ground_state": ["The learned potential PET-MAD, first guess at the structure, which DFT may not use (12 atoms): 13 s on 4 vCPUs (AMD EPYC).", "Our DFT code, r²SCAN+rVV10 single point, 2 runs (12 atoms): 13 s (16 k-points) and 32 s (3×3×3 k-mesh, spin-polarised) on 4 vCPUs (Intel Xeon).", "Our DFT code, r²SCAN+rVV10 relaxation, 2 runs (12 atoms): 15 s (3×3×3 k-mesh, 5 steps) and 19 s (100 k-points, 2 steps) on 16 vCPUs (Intel Xeon).", "Our DFT code, r²SCAN+rVV10 single point with band energies (12 atoms, 3×3×3 k-mesh, bands at 75 k-points): 17 s on 16 vCPUs (Intel Xeon).", "Our DFT code, r²SCAN+rVV10 single point with band energies (12 atoms, 3×3×3 k-mesh, bands at 5 k-points): 18 s on 4 vCPUs (Intel Xeon).", "Our DFT code, r²SCAN+rVV10+SOC single point with band energies, 2 runs (12 atoms, 16 k-points): 18 s (with a search for the band edges over many further k-points) and 20 s (bands at 9 k-points) on 16 vCPUs (Intel Xeon).", "Together these used 29 vCPU-minutes."]}}